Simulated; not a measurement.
{"formula": "Cr3B4", "space_group": "Immm", "property": "relaxed structure and ground state", "method": {"name": "MS2", "program": "VASP 6.6.1", "in_general": "The crystal is relaxed with density functional theory in VASP, a plane-wave PAW code, using MS2, a meta-GGA functional, with spin. DFT starts from a learned potential's guess (PET-MAD or PET-OMat) where that lies near the starting structure, and from the starting structure too where the guess goes far. A few collinear magnetic orders are tried wherever a moment survives, and the relaxation keeps the starting symmetry unless such an order lowers it. All this is at 0 K, for perfectly ordered crystals, without zero-point energy, spin–orbit coupling, a Hubbard U or long-range dispersion forces. VASP gives the energies, forces and stresses, and our own optimiser moves the atoms and the cell, with the stress corrected for the finite cutoff. In our tests, runs on one structure settled in states up to 0.17 eV per atom apart, and volumes were up to 8% too small.", "caveats": ["In our tests on magnetic metals, MS2's runs in VASP on one structure settled in states up to 0.17 eV per atom apart."]}, "values": {"volume_Å3_per_atom": 8.04, "density_g_per_cm3": 5.88, "formation_energy_eV_per_atom": -0.328, "band_gap_eV": 0.0, "magnetic_order": "ferromagnetic", "net_spin_moment_μB_per_formula_unit": 2.23, "largest_atomic_spin_moment_μB": 1.36}, "structure": {"cell": {"a": 2.946, "b": 2.983, "c": 12.804}, "sites": [["Cr", "2a", 0, 0, 0], ["Cr", "4j", 0.5, 0, 0.1864], ["B", "4i", 0, 0, 0.4343], ["B", "4j", 0.5, 0, 0.361]], "relaxed_in": "MS2", "starting_structure": "a measured one from the Crystallography Open Database", "before_relaxation": {"space_group": "Immm", "cell": {"a": 2.952, "b": 2.986, "c": 13.02}, "sites": [["Cr", "2a", 0, 0, 0], ["Cr", "4j", 0.5, 0, 0.1861], ["B", "4i", 0, 0, 0.4351], ["B", "4j", 0.5, 0, 0.3607]]}}, "measured": ["Measured at an unlisted temperature: a = 2.952 Å, b = 2.986 Å and c = 13.020 Å (Acta Chemica Scandinavica, 1961; COD 1511725). The relaxed volume is 2.0% smaller. In the measured cell, the relaxed fractional coordinates put every atom within 0.01 Å of its measured place."], "notes_on_the_results": {"notes": ["Relaxed Cr₃B₄: space group Immm, 7 atoms in the primitive cell, 8.04 Å³ per atom, 5.88 g/cm³", "Neighbours: Cr1 has 12 B (8 at 2.26 and 4 at 2.32 Å) and 8 Cr (4 at 2.80, 2 at 2.95 and 2 at 2.98 Å). Cr2 has 7 B (2 at 2.15, 4 at 2.18 and 1 at 2.24 Å) and 10 Cr at 2.65 to 2.98 Å. B1 has 3 B (1 at 1.68 and 2 at 1.75 Å) and 6 Cr (2 at 2.15 and 4 at 2.26 Å). B2 has 2 B at 1.75 Å (115° apart) and 7 Cr (4 at 2.18, 1 at 2.24 and 2 at 2.32 Å).", "Formation energy: −0.328 eV per atom, from antiferromagnetic bcc Cr (space group Im-3m) and α-rhombohedral B (space group R-3m).", "Magnetism: ferromagnetic, with a net moment of 2.23 μB per formula unit (μ₀M = 0.463 T). The moments within atomic spheres, whose radii are about 0.4 of each atom's shortest bond and so grow with it, are Cr1 1.36, Cr2 0.45, B2 −0.05 μB.", "This is the lowest state found from 18 collinear starts. On the structure relaxed from parallel spins, rougher runs with fewer k-points give the states these energies in meV per magnetic atom, by the share of pairs that are opposed: parallel, 0; all of Cr2–Cr2 at 2.65 Å, all of Cr1–Cr2 at 2.81 Å and none of Cr1–Cr1 at 2.98 Å, +66; half of Cr2–Cr2 at 2.65 Å, half of Cr1–Cr2 at 2.81 Å and all of Cr1–Cr1 at 2.98 Å (0.9 μB on Cr), +80. With each relaxed and with the full k-points, the best other state lies 44 meV per magnetic atom higher. The list leaves out further states, from +83 up. The atoms that count as magnetic here are 1/3 of the Cr.", "Band gap (MS2): none, so it is a metal. The density of states at the Fermi level, averaged over about 0.1 eV, is 0.34 per eV per atom. Its spin polarisation is 12%, in favour of the minority spin."]}, "run_times": {"this_calculation": ["VASP, MS2 single point, 15 runs (light settings): from 2.4 min (7 atoms, 432 k-points) to 1.9 h (7 atoms, 432 k-points, spin-polarised) on 4 vCPUs (AMD EPYC), summing to 7.6 h.", "VASP, MS2 single point, 14 runs (spin-polarised): from 4.7 min to 57 min (both of those: 14 atoms, 240 k-points, light settings) on 16 vCPUs, summing to 3.3 h.", "The learned potential PET-OMat, finite-difference Hessian to precondition DFT's relaxation, 10 runs: from 8 s to 13 s (both of those: 7 atoms) on 4 vCPUs (AMD EPYC), summing to 1.9 min.", "VASP, MS2 relaxation, 9 runs: from 4.4 min (7 atoms, 384 k-points, 4 steps) to 1.7 h (7 atoms, 384 k-points, spin-polarised, 9 steps) on 16 vCPUs, summing to 6.0 h.", "VASP, MS2 relaxation (14 atoms, 400 k-points, spin-polarised, 3 steps): 69 min on 32 vCPUs (AMD EPYC).", "VASP, MS2 single point with band energies (7 atoms, 800 k-points, bands at 327 k-points, spin-polarised): 12 min on 16 vCPUs (AMD EPYC).", "Together these used 219 vCPU-hours."]}}